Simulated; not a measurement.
{"formula": "Co3MnO8", "space_group": "P6_3mc", "property": "orbital make-up of the electronic states", "method": {"name": "r²SCAN+U (U = 2.3 eV on Co and 1.7 eV on Mn), with Löwdin's projections of the states", "program": "our DFT code", "known_error": "In our tests on eleven compounds of Cr to Ni, VASP's U, which acts on other orbitals than our DFT code's, gave the d states 1 to 9 points more of the valence edge, in one made the lowest empty state another band's, and moved the d states' centre up by up to 0.4 eV and the anion's p down by up to 0.6 in the five where those were compared, while another choice of orbitals often changes a share by 10 to 60% of itself."}, "notes": ["Our DFT code projects the states on free atoms' orbitals, made orthogonal by Löwdin's method, and our own script averages over energy, so counts and shares are approximate.", "A shell's centre is the mean energy of the middle 80% of its filled states, over all its element's atoms, and its marks are the means around their 10% and 90% points. Its count includes its share of the bonds, so a formally empty shell has one too.", "What a shell has below the lowest energy that is counted, as in the 2s bands of N, O and F, is left out, so its count can be short.", "Energies are from the valence-band top, and states are counted down to −12 eV. A shell may have gaps between its marks, so its centre is a mean and needn't be a level. Weight in a distant band can pull a mark far out, and the centre too.", "The U lowers the filled states of the shell that it acts on and raises the empty ones, so these figures depend on its size.", "The shares of the highest filled and the lowest empty state are means over any states that are degenerate with them. Those within 0.3 eV can differ, since a flatter band nearby can outweigh that state.", "The rest of the states lies in shells that aren't named, such as most elements' outer s, or in no orbital, as between the atoms. Most metals' empty p shells aren't projected on, so their neighbours' counts and shares take in part of that weight.", "The remaining notes are on the crystal's structure and ground state.", "In our tests on oxides, the gap in r²SCAN with a U missed measured ones by 0.5 eV on average, and was about as often too wide as too narrow.", "r²SCAN+U can choose the wrong magnetic order, or give one to a crystal that really has none."], "caution": "The crystal's structure or ground state is in some doubt; see the notes after the results.", "values": {"filled_shells": {"Co 3d": {"electrons_per_atom": 6.9, "centre_eV": -3.36, "lower_mark_eV": -6.0, "upper_mark_eV": -0.8}, "Mn 3d": {"electrons_per_atom": 4.8, "centre_eV": -4.13, "lower_mark_eV": -6.3, "upper_mark_eV": -1.6}, "O 2p": {"electrons_per_atom": 4.8, "centre_eV": -3.13, "lower_mark_eV": -6.0, "upper_mark_eV": -0.6}}, "shares_within_0.3_eV_of_the_valence_band_top_percent": {"O 2p": 70, "Co 3d": 27, "Mn 3d": 1, "the rest": 2}, "shares_within_0.3_eV_of_the_conduction_band_bottom_percent": {"Co 3d": 75, "O 2p": 21, "Mn 3d": 3, "the rest": 1}, "shares_of_the_highest_filled_state_percent": {"O 2p": 60, "Co 3d": 37, "Mn 3d": 2, "the rest": 2}, "shares_of_the_lowest_empty_state_percent": {"Co 3d": 70, "O 2p": 22, "Mn 3d": 6, "the rest": 2}}, "structure": {"cell": {"a": 5.559, "c": 8.557}, "sites": [["Co", "6c", 0.1673, 0.8327, 0], ["Mn", "2b", "1/3", "2/3", 0.2747], ["O", "2a", 0, 0, 0.1122], ["O", "2b", "1/3", "2/3", 0.8881], ["O", "6c", 0.1651, 0.8349, 0.3943], ["O", "6c", 0.4808, 0.5192, 0.1285]], "relaxed_in": "r²SCAN+U (U = 2.3 eV on Co and 1.7 eV on Mn)", "starting_structure": "a calculated one from the Materials Project"}, "ground_state": {"method": "r²SCAN+U", "program": "our DFT code", "energy_above_hull_meV_per_atom": 153, "magnetic_order": "antiferromagnetic"}, "notes_on_the_results": {"notes": ["The remaining notes are on the crystal's structure and ground state.", "The electrons with a U may settle in several states, and this is the lowest that a search found in this cell."]}, "run_times": {"this_property": ["Our DFT code, r²SCAN+U single point with density of states (24 atoms, 75 k-points, 1,008-point k-mesh for the density of states, spin-polarised): 93 s on 16 vCPUs (AMD EPYC)."]}}